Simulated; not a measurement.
{"formula": "C11H12O3", "space_group": "P2_1", "property": "spin–orbit splittings at the band edges", "method": {"name": "r²SCAN with spin–orbit coupling", "program": "dft", "known_error": "In our tests on 11 semiconductors with no atom heavier than tellurium, r²SCAN's split-off energies were typically 5% under the measured ones (in Carrier and Wei, arXiv:cond-mat/0403409), while its gaps are usually too narrow, and its spin splittings have had only one test against measurement (Sakano et al., arXiv:1205.3005)."}, "notes": ["The bands, and so the gap, were made self-consistent with spin–orbit coupling, with no atom moved.", "Coordinates of k are in the reciprocal axes of the conventional cell.", "The remaining notes are on the crystal's structure and ground state.", "In a crystal of molecules, the gap in r²SCAN+rVV10 was typically 35 to 45% narrower than by G₀W₀ in our tests."], "values": {"r²SCAN_gap_without_the_coupling_eV": 3.94, "r²SCAN_gap_with_the_coupling_eV": 3.94, "valence_top_at": "near k = (0.42, 0, 0.33)", "conduction_bottom_at": "zone-boundary point k = (0.5, 0, 0)", "valence_spin_splitting_meV": 1, "conduction_spin_splitting_meV": 0, "conduction_spin_splitting_coefficient_α_eV_Å": "under 0.05"}, "structure": {"cell": {"a": 6.765, "b": 7.692, "c": 8.489, "beta": 92.93}, "sites": [["C", "2a", 0.0095, 0, 0.2415], ["C", "2a", 0.0176, 0.265, 0.3991], ["C", "2a", 0.1128, 0.643, 0.7046], ["C", "2a", 0.1496, 0.4859, 0.2573], ["C", "2a", 0.1832, 0.0441, 0.1377], ["C", "2a", 0.2177, 0.2298, 0.0834], ["C", "2a", 0.2206, 0.0244, 0.3094], ["C", "2a", 0.2328, 0.2095, 0.3765], ["C", "2a", 0.2804, 0.3305, 0.2386], ["C", "2a", 0.3665, 0.2289, 0.524], ["C", "2a", 0.3763, 0.2375, 0.9629], ["H", "2a", 0.0262, 0.7558, 0.4791], ["H", "2a", 0.0561, 0.3734, 0.7788], ["H", "2a", 0.0801, 0.2836, 0.03], ["H", "2a", 0.2171, 0.9385, 0.0589], ["H", "2a", 0.3025, 0.9179, 0.364], ["H", "2a", 0.3204, 0.1387, 0.6141], ["H", "2a", 0.3321, 0.1582, 0.8604], ["H", "2a", 0.3601, 0.3607, 0.5718], ["H", "2a", 0.3984, 0.3705, 0.9223], ["H", "2a", 0.4356, 0.3683, 0.2383], ["H", "2a", 0.5193, 0.2006, 0.4975], ["H", "2a", 0.517, 0.1879, 0.0132], ["O", "2a", -0.0028, 0.4436, 0.35], ["O", "2a", 0.1607, 0.6294, 0.2016], ["O", "2a", 0.2903, 0.6617, 0.7284]], "relaxed_in": "r²SCAN+rVV10", "starting_structure": "a measured one from the Crystallography Open Database"}, "ground_state": {"method": "r²SCAN+rVV10", "program": "dft", "energy_above_hull_meV_per_atom": 202, "magnetic_order": "none"}, "notes_on_the_results": {"notes": ["Without the coupling, neither edge is a threefold level that lies clear of the other bands, so no split-off energy is given.", "Spins at the valence edge: the band's two branches lie within 1 meV of each other. The edge lies 0.149 Å⁻¹ from the zone-boundary point k = (0.5, 0, −0.5), where time reversal makes them meet, and 5.4 meV higher than the band there. That is more than the splitting, so the edge has been moved by something else, and no linear coefficient describes it.", "Spins at the conduction edge: the band's two branches lie within 1 meV of each other. Near the zone-boundary point k = (0.5, 0, 0) they have no splitting that is linear in k, or one with a coefficient under 0.05 eV Å."]}, "run_times": {"this_property": ["r²SCAN single point, 2 runs (52 atoms): 11 s (24 k-points) and 20 s (96 k-points) on 16 vCPUs (AMD EPYC).", "r²SCAN single point with band energies, 2 runs (52 atoms, 24 k-points): 17 s (bands at 32 k-points) and 21 s (bands at 74 k-points) on 16 vCPUs (AMD EPYC).", "r²SCAN+SOC single point with band energies (52 atoms, 24 k-points, with a search for the band edges over many further k-points): 99 s on 16 vCPUs (AMD EPYC).", "Together these used 45 vCPU-minutes."]}}